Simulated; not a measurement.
{"formula": "Cs3MnBr7", "space_group": "P4/mbm", "property": "effective masses", "method": {"name": "r²SCAN+U+rVV10 without spin–orbit coupling or phonons, as the bare bands' conductivity masses, averaged over each edge's carriers at 300 K", "program": "The DFT code and BoltzTraP2 26.3.1"}, "notes": ["A carrier's mass is the harmonic mean over directions.", "The distance to the next band is the least at one k-point, among the states within 0.1 eV of the edge.", "A density-of-states mass is that of one band with both spins which would hold as many carriers.", "Spin–orbit coupling splits a degenerate valence top, and can make the holes' density-of-states mass lighter.", "The moments are held in their order, which a real crystal may have lost at 300 K. Another order, even of nearly the same energy, can halve or double a heavy mass.", "These masses can depend strongly on the U, and with the same U two codes differed by a quarter in one of our tests. Real carriers in such a crystal may hop as small polarons, which are left out.", "The remaining notes are on the crystal's structure and ground state.", "In our tests on five chlorides and bromides, the gap in r²SCAN with a U was up to 1.5 eV too narrow.", "r²SCAN+U+rVV10 can choose the wrong magnetic order, or give one to a crystal that really has none."], "caution": "Some of these results are doubtful; see the notes after them.", "values": {"electron_mass_mₑ": 4.2, "electron_masses_by_direction_mₑ": {"in the ab plane": 32, "along c": 1.5}, "electron_density_of_states_mass_mₑ": 4.3, "effective_density_of_conduction_states_at_300_K_per_cm3": 2.2e+20, "conduction_bottom_at": "A", "distance_to_the_next_conduction_band_of_its_spin_eV": 0.0, "distance_to_the_conduction_bottom_of_the_other_spin_eV": 2.26, "hole_mass_mₑ": 4.0, "hole_masses_by_direction_mₑ": {"in the ab plane": 4.3, "along c": 3.5}, "hole_density_of_states_mass_mₑ": 8.2, "effective_density_of_valence_states_at_300_K_per_cm3": 5.9e+20, "valence_top_at": "M", "distance_to_the_next_valence_band_of_its_spin_eV": 0.0, "distance_to_the_valence_top_of_the_other_spin_eV": 0.02}, "structure": {"cell": {"a": 10.298, "c": 7.451}, "sites": [["Cs", "2a", 0, 0, 0], ["Cs", "4h", 0.1763, 0.6763, 0.5], ["Mn", "2d", 0, 0.5, 0], ["Br", "2b", 0, 0, 0.5], ["Br", "4g", 0.1698, 0.6698, 0], ["Br", "8k", 0.3806, 0.8806, 0.2358]], "relaxed_in": "r²SCAN+U+rVV10 (U = 1.7 eV on Mn)", "starting_structure": "a calculated one from the Alexandria database"}, "ground_state": {"method": "r²SCAN+U+rVV10", "program": "dft", "energy_above_hull_meV_per_atom": 67, "magnetic_order": "ferromagnetic"}, "notes_on_the_results": {"notes": ["Two bands of one spin meet at the conduction bottom, to within 5 meV.", "Two bands of one spin meet at the valence top, to within 5 meV.", "HSE06 puts the valence top at Γ, so the holes' masses may differ from these.", "The gap of these bands, 0.47 eV, is well under HSE06's, 1.12, but HSE06 can overstate the gaps of such compounds, so either may be the nearer.", "The real crystal may be a metal, without these band edges."], "on_the_method": {"known_error": "We have no test on magnets or on bands as narrow as its electrons' and holes', whose masses depend strongly on the functional and the U, and whose real carriers often hop as small polarons."}}, "run_times": {"this_property": ["r²SCAN+U+rVV10 single point with band energies, 6 runs (22 atoms, 72 k-points, spin-polarised): from 25 s (bands at 9 k-points) to 3.9 min (bands at 320 k-points) on 16 vCPUs, summing to 8.8 min.", "BoltzTraP2, band interpolation and Boltzmann transport (22 atoms, 27 bands, 328 irreducible k-points): 8 s on 4 vCPUs (Intel Xeon).", "Together these used 2.3 vCPU-hours."]}}